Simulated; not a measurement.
{"formula": "Ta2Co3Ru", "space_group": "P6_3/mmc", "property": "orbital make-up of the electronic states", "method": {"name": "r²SCAN, with Löwdin's projections of the states", "program": "our DFT code", "known_error": "In our tests on 61 crystals, our DFT code and VASP agreed within 0.05 eV on a centre and 1 point on a share nine times in ten, but another choice of orbitals often changes a share by 10 to 60% of itself, and typically moves a centre by 0.1 eV, or by 0.3 for an early metal's d and 0.7 for a metal's p."}, "notes": ["Our DFT code projects the states on free atoms' orbitals, made orthogonal by Löwdin's method, and our own script averages over energy, so counts and shares are approximate.", "A shell's centre is the mean energy of the middle 80% of its filled states, over all its element's atoms, and its marks are the means around their 10% and 90% points. Its count includes its share of the bonds, so a formally empty shell has one too.", "Energies are from the Fermi level, and states are counted down to −12 eV, or −17 for Ta 5d. A shell may have gaps between its marks, so its centre is a mean and needn't be a level. Weight in a distant band can pull a mark far out, and the centre too.", "Densities of states are of both spins, and are converged to about 5%, except beside narrow peaks and in dips. Those at the Fermi level are averaged over about 0.1 eV, so beside a steep edge they take in its tail.", "The rest of the states lies in shells that aren't named, such as most elements' outer s, or in no orbital, as between the atoms. Most metals' empty p shells aren't projected on, so their neighbours' counts and shares take in part of that weight.", "These states are calculated without spin–orbit coupling, which would split Ta 5d.", "The remaining notes are on the crystal's structure and ground state.", "r²SCAN puts the magnetic metals Cr, Fe and Co too low in energy beside many of their compounds, so one that has been made can seem unstable, most of all where that element is among its competing phases.", "r²SCAN can give a metal moments that are too large, or that the real one lacks, and can choose the wrong order."], "caution": "The crystal's structure or ground state is in some doubt; see the notes after the results.", "values": {"filled_shells": {"Ta 5d": {"electrons_per_atom": 4.0, "centre_eV": -2.73, "lower_mark_eV": -5.3, "upper_mark_eV": -0.5}, "Co 3d": {"electrons_per_atom": 7.8, "centre_eV": -2.56, "lower_mark_eV": -4.6, "upper_mark_eV": -0.7}, "Ru 4d": {"electrons_per_atom": 7.3, "centre_eV": -3.4, "lower_mark_eV": -5.4, "upper_mark_eV": -1.0}}, "states_at_the_fermi_level_per_eV_per_atom": 1.19, "mean_states_per_eV_per_atom_in_ranges_from_the_fermi_level": {"−1.5 to 0 eV": 1.16, "−0.3 to 0 eV": 1.06, "0 to 0.3 eV": 1.16, "0 to 1.5 eV": 1.1}, "shares_at_the_fermi_level_percent": {"Co 3d": 52, "Ta 5d": 32, "Ru 4d": 9, "the rest": 7}, "states_at_the_fermi_level_per_eV_per_atom_of_its_element": {"Ta 5d": 1.13, "Co 3d": 1.25, "Ru 4d": 0.62}}, "structure": {"cell": {"a": 4.776, "c": 8.097}, "sites": [["Ta", "4f", "1/3", "2/3", 0.0729], ["Co", "6h", 0.8283, 0.6566, 0.25], ["Ru", "2a", 0, 0, 0]], "relaxed_in": "r²SCAN", "starting_structure": "a calculated one, made by putting other elements into a structure from the Materials Project or the Crystallography Open Database and relaxing it with the learned potential PET-OMat"}, "ground_state": {"method": "r²SCAN", "program": "our DFT code", "energy_above_hull_meV_per_atom": 74, "magnetic_order": "antiferromagnetic"}, "notes_on_the_results": {"notes": ["Within 1.5 eV of the Fermi level the density of states, per eV and atom and averaged over about 0.1 eV, is highest (1.66) at +1.20 eV. It stays above half of that from +0.93 to +1.48 eV. Within 1.5 eV of the Fermi level it is lowest (0.73) at −0.35 eV.", "The remaining notes are on the crystal's structure and ground state.", "In its magnetic order, a distortion strains the crystal by up to 0.3%, which is averaged out in the structure that is given."]}, "run_times": {"this_property": ["Our DFT code, r²SCAN single point with density of states (24 atoms, 200 k-points, 896-point k-mesh for the density of states, spin-polarised): 2.6 min on 16 vCPUs (AMD EPYC)."]}}